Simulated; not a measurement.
{"formula": "Ca2PtSnO6", "space_group": "P2_1/c", "property": "point defect", "of": {"defect": "Sb on Sn's site"}, "method": {"name": "HSE06 supercell at one k-point, with the atoms held where r²SCAN left them after a search in PBEsol, and corrected for its size", "program": "VASP 6.6.1, with our DFT code for the band gap and the permittivities, and pydefect 0.10.1 for the correction"}, "notes": ["Charges from +1 to −1 were calculated, in a supercell of 80 atoms whose images lie 10.9 Å apart. There, at one mean-value k-point, away from Γ, VASP relaxed ten defect structures with PBEsol, and then, with r²SCAN, the best at each charge that the defect held. A relaxation stops, often at its first step in the second functional, once it is predicted to gain under 4 meV more in the first or 8 meV in the second, and that gain is counted. One that runs out of steps may have up to 50 meV left. The size correction (after Kumagai and Oba) uses a static permittivity of 12.8 to 15.7 by axis.", "Only the nearest neighbours are listed, so longer bonds may be left out.", "In such a compound of Pt, HSE06's gap may be too wide as well as too narrow, and the levels' depths err with it.", "The remaining notes are on the crystal's structure and ground state.", "In our tests on compounds of Rh, Ir, Pd, Pt or Au with oxygen or a halogen, the gap in r²SCAN was typically 30 to 50% narrower than HSE06's, which may itself be too wide."], "caution": "Some of these results are doubtful; see the notes after them.", "values": {"host_band_gap_eV": 2.76, "stable_charges": [1, 0], "transition_levels": [{"charges": "+1/0", "above_valence_band_eV": 2.3, "below_conduction_band_eV": 0.45}]}, "structure": {"cell": {"a": 5.456, "b": 5.64, "c": 9.451, "beta": 124.56}, "sites": [["Ca", "4e", 0.2319, 0.0589, 0.7487], ["Pt", "2a", 0, 0, 0], ["Sn", "2d", 0.5, 0, 0.5], ["O", "4e", 0.1398, 0.2014, 0.4462], ["O", "4e", 0.245, 0.6999, 0.4441], ["O", "4e", 0.3537, 0.0382, 0.2471]], "relaxed_in": "r²SCAN", "starting_structure": "a calculated one from the Alexandria database"}, "ground_state": {"method": "r²SCAN", "program": "our DFT code", "energy_above_hull_meV_per_atom": 37, "magnetic_order": "none"}, "notes_on_the_results": {"notes": ["VASP then ran HSE06 on four of the defect's structures and on the perfect cell, with the atoms held. Those are the states that were stable in r²SCAN or might become so, and the hybrid hasn't tested any other charge. The valence-band top is the perfect cell's highest level, moved by r²SCAN's step from its k-point to the true top, and the gap of 2.8 eV is HSE06's by our DFT code. These values leave out spin–orbit coupling, which narrows the ground state's gap by 0.09 eV.", "As the Fermi level rises through the gap, the defect's charge goes from +1 to 0. (+1/0) lies 2.30 eV above the valence-band top and 0.45 eV below the conduction-band bottom. No negative state was found to be stable in the gap (though the crossing (0/−1) lies only 0.02 eV inside the conduction band).", "Counting from the valence-band top, the study from r²SCAN's energies, in the same gap, has (+1/0) at 2.07 eV; (0/−1) unsettled at 2.74 eV. That study's energy at a charge of 0 isn't plain r²SCAN's, whose self-interaction tends to spread a carrier. The trapped electron's energy is taken from its orbital, as calculated in the same structure without that carrier. Not all of that study's levels are settled.", "At a charge of +1, it has 6 O at 2.01 Å, where Sn had 6 O at 2.06 Å. At a charge of 0, with one unpaired electron and 59% of the atoms' spin on one Pt, it has 6 O at 1.94 to 2.02 Å, where Sn had 6 O at 2.06 Å.", "With self-interaction taken out, the study in r²SCAN traps an electron 0.68 eV from the conduction-band bottom, at a charge of 0. Methods can differ by half an eV or more on such a carrier, even on one structure."], "on_the_method": {"known_error": "Twenty donors' levels were 0.13 eV from measured ones on average, but the eight deeper than 0.1 eV were 0.3 off and the worst 1.2."}}, "run_times": {"this_property": ["Our DFT code, r²SCAN single point (20 atoms, 36 k-points): 11 s on 4 vCPUs (AMD EPYC).", "Our DFT code, HSE06 single point with band energies (20 atoms, 40 k-points, bands at 2 k-points): 87 s on 16 vCPUs (AMD EPYC).", "Our DFT code, r²SCAN single point with band energies (20 atoms, 72 k-points, bands at 4 k-points): 14 s on 4 vCPUs (AMD EPYC).", "Our DFT code, r²SCAN DFPT Γ-point phonons, permittivity and Born charges with their ground state (20 atoms, 72 k-points, further k-points of its own for the field's response): 91 s on 16 vCPUs (AMD EPYC).", "pydefect, finite-size charge corrections, 16 runs: 2 to 7 s each on 4 vCPUs (AMD EPYC), summing to 41 s.", "Its runs, timed or not, include those on the perfect crystal, and the semilocal search for the defect's structures."]}}